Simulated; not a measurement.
{"formula": "Sr2YFeO5", "space_group": "Cmc2_1", "property": "effective masses", "method": {"name": "r²SCAN+U without spin–orbit coupling or phonons, as the bare bands' conductivity masses, averaged over each edge's carriers at 300 K", "program": "The DFT code and BoltzTraP2 26.3.1"}, "notes": ["A carrier's mass is the harmonic mean over directions.", "The distance to the next band is the least at one k-point, among the states within 0.1 eV of the edge.", "The masses are averaged over magnetic domains.", "The moments are held in their order, which a real crystal may have lost at 300 K. Another order, even of nearly the same energy, can halve or double a heavy mass.", "Values are capped at 50 mₑ. A heavier mass is only rough, and the interpolation's noise can make it far too light.", "These masses can depend strongly on the U, and with the same U two codes differed by a quarter in one of our tests. Real carriers in such a crystal may hop as small polarons, which are left out.", "The remaining notes are on the crystal's structure and ground state.", "In our tests on oxides, the gap in r²SCAN with a U missed measured ones by 0.5 eV on average, and was about as often too wide as too narrow.", "r²SCAN+U can choose the wrong magnetic order, or give one to a crystal that really has none."], "caution": "Some of these results are doubtful; see the notes after them.", "structure": {"cell": {"a": 3.4, "b": 14.204, "c": 10.716}, "sites": [["Sr", "4a", 0, 0.1167, 0], ["Sr", "4a", 0, 0.1332, 0.4207], ["Y", "4a", 0, 0.2146, 0.7026], ["Fe", "4a", 0, 0.4947, 0.2358], ["O", "4a", 0, 0.0491, 0.6752], ["O", "4a", 0, 0.2881, 0.0621], ["O", "4a", 0, 0.3, 0.3394], ["O", "4a", 0, 0.3741, 0.6964], ["O", "4a", 0, 0.4979, 0.9098]], "relaxed_in": "r²SCAN+U (U = 2.5 eV on Fe)", "starting_structure": "a calculated one from the Alexandria database"}, "values": {"electron_mass_mₑ": "over 50", "electron_masses_by_direction_mₑ": {"along a": "over 50", "along c": "over 50", "along b": "over 50"}, "electron_density_of_states_mass_mₑ": 25, "effective_density_of_conduction_states_at_300_K_per_cm3": 3.2e+21, "distance_to_the_next_conduction_band_of_its_spin_eV": 0.0, "hole_mass_mₑ": 3.2, "hole_masses_by_direction_mₑ": {"along c": 1.6, "along a": 3.6, "along b": 42}, "hole_density_of_states_mass_mₑ": 3.6, "effective_density_of_valence_states_at_300_K_per_cm3": 1.7e+20, "distance_to_the_next_valence_band_of_its_spin_eV": 0.05}, "ground_state": {"method": "r²SCAN+U", "program": "dft", "energy_above_hull_meV_per_atom": 47, "magnetic_order": "antiferromagnetic"}, "notes_on_the_results": {"notes": ["Electrons: 79 mₑ along a, 82 along c and 130 along b, with a harmonic mean of 92. Their density-of-states mass, with all bands and valleys, is 25.2 mₑ. At the edge's own wavevector, the next band of its spin lies 0.04 eV higher. Among the states within 0.1 eV of the edge, that vertical distance falls to zero.", "The magnetic cell is twice as large as the crystal's primitive cell. That folds the bands, so the next band can be the same one, brought from another wavevector."], "on_the_method": {"known_error": "We have no test on magnets or on bands as narrow as its electrons' and holes', whose masses depend strongly on the functional and the U, and whose real carriers often hop as small polarons."}}, "run_times": {"this_property": ["r²SCAN+U single point with band energies, 7 runs (36 atoms, 90 k-points, spin-polarised): from 83 s (bands at 39 k-points) to 5.1 min (bands at 245 k-points) on 16 vCPUs (AMD EPYC), summing to 27 min.", "BoltzTraP2, band interpolation and Boltzmann transport (36 atoms, 40 bands, 455 irreducible k-points): 10 s on 4 vCPUs (Intel Xeon).", "Together these used 7.3 vCPU-hours."]}}